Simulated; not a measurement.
{"formula": "Tm2ZnS4", "space_group": "Pnma", "property": "relaxed structure and ground state", "method": {"name": "BEEF-vdW", "program": "VASP 6.6.1", "in_general": "The crystal is relaxed with density functional theory in VASP, a plane-wave PAW code, using BEEF-vdW, a nonlocal van der Waals functional that was trained on molecules, solids and surfaces, with spin. DFT starts from a learned potential's guess (PET-MAD or PET-OMat) where that lies near the starting structure, and from the starting structure too where the guess goes far. A few collinear magnetic orders are tried wherever a moment survives, and the relaxation keeps the starting symmetry unless such an order lowers it. All this is at 0 K, for perfectly ordered crystals, without zero-point energy, spin–orbit coupling or a Hubbard U. VASP gives the energies, forces and stresses, and our own optimiser moves the atoms and the cell, with the stress corrected for the finite cutoff.", "caveats": ["Tm's empty 4f level may really lie below the conduction band, and narrow the gap.", "Holding 4f in the core can leave false steps in formation energy against La and Lu, which keep it in the valence. We haven't measured them in BEEF-vdW. A frozen 4f shell overstates the lanthanides' contraction. In our r²SCAN tests against measured cells, insulators' volumes were typically 2% too large with Pr or Nd and 1 to 2% too small with Dy to Tm, against 0.5% too large with Y, La or Lu.", "Our PAW files hold the 4f electrons of Tm in the core, as those of a trivalent ion, so its 4f moments and levels are left out unless a method treats that shell by name."]}, "notes": ["Tm is calculated as trivalent, with its 4f electrons held in the core, so their moment and levels are left out."], "structure": {"cell": {"a": 13.424, "b": 7.806, "c": 6.32}, "sites": [["Tm", "4a", 0, 0, 0], ["Tm", "4c", 0.2341, 0.25, 0.4971], ["Zn", "4c", 0.408, 0.25, 0.914], ["S", "4c", 0.0707, 0.25, 0.7452], ["S", "4c", 0.4095, 0.25, 0.2785], ["S", "8d", 0.1682, 0.5115, 0.2424]], "relaxed_in": "BEEF-vdW", "starting_structure": "a measured one from the Crystallography Open Database", "before_relaxation": {"space_group": "Pnma", "cell": {"a": 13.308, "b": 7.769, "c": 6.285}, "sites": [["Tm", "4a", 0, 0, 0], ["Tm", "4c", 0.2335, 0.25, 0.4944], ["Zn", "4c", 0.4074, 0.25, 0.9141], ["S", "4c", 0.0703, 0.25, 0.745], ["S", "4c", 0.41, 0.25, 0.279], ["S", "8d", 0.1682, 0.5129, 0.2421]]}}, "values": {"volume_Å3_per_atom": 23.65, "density_g_per_cm3": 5.33, "formation_energy_eV_per_atom": -1.747, "band_gap_eV": 2.54, "least_direct_gap_eV": 2.54, "magnetic_order_without_4f_moments": "none"}, "measured": ["Measured at an unlisted temperature: a = 13.308 Å, b = 7.769 Å and c = 6.285 Å (Lemoine et al., Acta Crystallographica C, 1990; COD 9007748). The relaxed volume is 1.9% larger. In the measured cell, the relaxed fractional coordinates put every atom within 0.02 Å of its measured place."], "notes_on_the_results": {"notes": ["Relaxed Tm₂ZnS₄: space group Pnma, 28 atoms in the primitive cell, 23.65 Å³ per atom, 5.33 g/cm³", "Neighbours: Tm1 has 6 S (2 at 2.69, 2 at 2.70 and 2 at 2.73 Å) [TmS₆ octahedron, angles 84 to 96°]. Tm2 has 6 S at 2.70 to 2.76 Å [TmS₆ octahedron, angles 83 to 96°]. Zn has 4 S (1 at 2.30, 2 at 2.38 and 1 at 2.41 Å) [ZnS₄ tetrahedron, angles 101 to 117°]. S1 has 1 Zn at 2.41 Å and 3 Tm at 2.70 Å. S2 has 1 Zn at 2.30 Å and 3 Tm (2 at 2.69 and 1 at 2.73 Å). S3 has 1 Zn at 2.38 Å and 3 Tm (1 at 2.73, 1 at 2.75 and 1 at 2.76 Å). The shortest Tm–Zn distance is 3.49 Å and Tm–Tm 3.90 Å.", "Formation energy: −1.747 eV per atom, from hcp Tm (space group P6_3/mmc), hcp Zn (space group P6_3/mmc) and orthorhombic S₈ (space group Fddd).", "Holding 4f in the core can leave false steps in formation energy against La and Lu, which keep it in the valence. We haven't measured them in BEEF-vdW. A frozen 4f shell overstates the lanthanides' contraction. In our r²SCAN tests against measured cells, insulators' volumes were typically 2% too large with Pr or Nd and 1 to 2% too small with Dy to Tm, against 0.5% too large with Y, La or Lu. Tm's empty 4f level may really lie below the conduction band, and narrow the gap.", "Magnetism: no moments survive from a start with parallel spins. Tm's 4f moment is left out, since its 4f electrons are held in the core.", "Band gap (BEEF-vdW): 2.54 eV, direct, at Γ."]}, "run_times": {"this_calculation": ["The learned potential PET-OMat, first guess at the structure, which DFT may not use (28 atoms): 7 s on 4 vCPUs (Intel Xeon).", "VASP, BEEF-vdW single point, 2 runs (28 atoms): 2.0 min (8 k-points, spin-polarised, light settings) and 2.4 min (36 k-points) on 32 vCPUs.", "The learned potential PET-OMat, finite-difference Hessian to precondition DFT's relaxation (28 atoms): 10 s on 4 vCPUs (Intel Xeon).", "VASP, BEEF-vdW relaxation (28 atoms, 8 k-points, 3 steps): 2.7 min on 32 vCPUs (Intel Xeon).", "VASP, BEEF-vdW single point with band energies (28 atoms, 18 k-points, bands at 40 k-points): 3.8 min on 32 vCPUs (Intel Xeon).", "Together these used 5.8 vCPU-hours."]}}